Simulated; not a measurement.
{"formula": "Ba3Pb2PaO9", "space_group": "P-3m1", "property": "plasma frequency and Fermi velocity", "method": {"name": "r²SCAN", "program": "The DFT code and BoltzTraP2 26.3.1", "known_error": "In our tests on 28 metals, its plasma frequencies missed the measured ones by 13% in the median and were mostly too high, most of all in the magnets Fe and FeSn, at 1.7 and 2.6 times the measured."}, "notes": ["BoltzTraP2 interpolated the bands from 231 irreducible k-points. The sums over the Fermi surface are at 300 K, without spin–orbit coupling. The plasma frequency is Drude's, unscreened. All electrons are taken to have one mean free path λ, which isn't calculated. Correlations that make electrons heavier are left out.", "In reality an actinide's 5f bands are much changed by spin–orbit coupling and by correlation, which are left out, so these figures are only a rough guide wherever those bands reach the Fermi level.", "The remaining notes are on the crystal's structure and ground state.", "Few compounds of Pa have been made, so a missing competing phase is likelier than usual."], "values": {"plasma_frequency_eV": 1.75, "rms_fermi_velocity_1e5_m_per_s": 3.84, "resistivity_times_mean_free_path_1e-16_ohm_m2": 64.7, "lowest_plasma_frequency_eV": 0.7, "highest_plasma_frequency_eV": 2.09, "resistivity_times_mean_free_path_along_best_axis_1e-16_ohm_m2": 46.4, "resistivity_times_mean_free_path_along_worst_axis_1e-16_ohm_m2": 312}, "structure": {"cell": {"a": 6.199, "c": 7.615}, "sites": [["Ba", "1a", 0, 0, 0], ["Ba", "2d", "1/3", "2/3", 0.3109], ["Pb", "2d", "1/3", "2/3", 0.8338], ["Pa", "1b", 0, 0, 0.5], ["O", "3e", 0.5, 0, 0], ["O", "6i", 0.1644, 0.8356, 0.6621]], "relaxed_in": "r²SCAN", "starting_structure": "a calculated one from the Alexandria database"}, "ground_state": {"method": "r²SCAN", "program": "dft", "energy_above_hull_meV_per_atom": 37, "magnetic_order": "none"}, "notes_on_the_results": {"notes": ["The plasma frequency is 2.09 eV in the ab plane and 0.70 along c, with a root mean square of 1.75. On their own k-mesh, these sums have 0.13 states per eV and atom at the Fermi level.", "The resistivity times λ is 46.4 × 10⁻¹⁶ Ω m² in the ab plane and 312 along c, with a harmonic mean of 64.7.", "The remaining notes are on the crystal's structure and ground state.", "The ground state's Fermi level lies about 1.3 eV above a gap of about 1.0 eV, with 1 electron between them for every 15 atoms."]}, "run_times": {"this_property": ["r²SCAN single point with band energies, 5 runs (15 atoms, 240 k-points): from 11 s (bands at 38 k-points) to 42 s (bands at 320 k-points) on 16 vCPUs (Intel Xeon), summing to 2.1 min.", "BoltzTraP2, band interpolation and Boltzmann transport, 3 runs (15 atoms, 1 band): from 2 s (38 irreducible k-points) to 2 s (231 irreducible k-points) on 4 vCPUs (AMD EPYC), summing to 6 s.", "Together these used 34 vCPU-minutes."]}}